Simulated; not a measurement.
{"formula": "CaAu3Al7", "space_group": "R-3c", "property": "orbital make-up of the electronic states", "method": {"name": "r²SCAN, with Löwdin's projections of the states", "program": "our DFT code", "known_error": "In our tests on 61 crystals, our DFT code and VASP agreed within 0.05 eV on a centre and 1 point on a share nine times in ten, but another choice of orbitals often changes a share by 10 to 60% of itself, and typically moves a centre by 0.1 eV, or by 0.3 for an early metal's d and 0.7 for a metal's p."}, "notes": ["Our DFT code projects the states on free atoms' orbitals, made orthogonal by Löwdin's method, and our own script averages over energy, so counts and shares are approximate.", "A shell's centre is the mean energy of the middle 80% of its filled states, over all its element's atoms, and its marks are the means around their 10% and 90% points. Its count includes its share of the bonds, so a formally empty shell has one too.", "Energies are from the Fermi level, and states are counted down to −12 eV, or −17 for Al 3p. A shell may have gaps between its marks, so its centre is a mean and needn't be a level. Weight in a distant band can pull a mark far out, and the centre too.", "Densities of states are of both spins, and are converged to about 5%, except beside narrow peaks and in dips. Those at the Fermi level are averaged over about 0.1 eV, so beside a steep edge they take in its tail.", "The rest of the states lies in shells that aren't named, such as most elements' outer s, or in no orbital, as between the atoms. Most metals' empty p shells aren't projected on, so their neighbours' counts and shares take in part of that weight.", "The empty d shell of Ca is projected on for the shares, and not for the counts.", "The d shell of Ca is wide enough to take in part of the neighbours' states, so its weight at the Fermi level can be too high.", "These states are calculated without spin–orbit coupling, which would split Au 5d."], "structure": {"cell": {"a": 8.05, "c": 21.234}, "sites": [["Ca", "6b", 0, 0, 0], ["Au", "18e", 0.3254, 0, 0.25], ["Al", "6a", 0, 0, 0.25], ["Al", "36f", 0.0099, 0.2049, 0.1377]], "relaxed_in": "r²SCAN", "starting_structure": "a calculated one from the Materials Cloud three-dimensional crystals database, as copied in the data set Massive Atomic Diversity"}, "values": {"filled_shells": {"Au 5d": {"electrons_per_atom": 9.5, "centre_eV": -5.98, "lower_mark_eV": -6.9, "upper_mark_eV": -4.7}, "Al 3p": {"electrons_per_atom": 2.3, "centre_eV": -3.68, "lower_mark_eV": -8.1, "upper_mark_eV": -0.6}}, "states_at_the_fermi_level_per_eV_per_atom": 0.41, "mean_states_per_eV_per_atom_in_ranges_from_the_fermi_level": {"−1.5 to 0 eV": 0.39, "−0.3 to 0 eV": 0.42, "0 to 0.3 eV": 0.29, "0 to 1.5 eV": 0.18}, "shares_at_the_fermi_level_percent": {"Al 3p": 58, "Ca 3d": 14, "Au 5d": 4, "the rest": 25}, "states_at_the_fermi_level_per_eV_per_atom_of_its_element": {"Ca 3d": 0.63, "Au 5d": 0.06, "Al 3p": 0.37}}, "ground_state": {"method": "r²SCAN", "program": "our DFT code", "energy_above_hull_meV_per_atom": 13, "magnetic_order": "none"}, "notes_on_the_results": {"notes": ["Within 1.5 eV of the Fermi level the density of states, per eV and atom and averaged over about 0.1 eV, is highest (0.45) at −1.15 eV. Within 1.5 eV of the Fermi level it is lowest (0.050) at +1.05 eV."]}, "run_times": {"this_property": ["Our DFT code, r²SCAN single point with density of states, 2 runs (22 atoms, 6×6×6 k-mesh, 10×10×10 k-mesh for the density of states): 31 to 39 s each on 16 vCPUs (AMD EPYC).", "Of these, the runs added for the analysis of the shells (methods run: r²SCAN) used 10 vCPU-minutes.", "Of these, the runs added for the analysis of the Fermi level (methods run: r²SCAN) used 8.3 vCPU-minutes.", "A calculation may also rest on runs that weren't added for it."]}}